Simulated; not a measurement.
{"series": "XPS lines: interstitial H in a stack of amorphous Al₂O₃ on β-Ga₂O₃(-201), by its depth at interface 2, β-Ga₂O₃(-201) over amorphous Al₂O₃", "what_changes": "its depth. The atom with the hole differs too, as each member says", "about": "These values are gathered from the members' own records, and the series may have further members that aren't given here. A pair of members is compared in the methods that have both. The methods disagree on it if two put it in opposite orders, each by more than any stated margin, and it's otherwise too close to tell if one is within that margin. Signs are counted likewise. A percentage is null where the mean size is within the margin. Agreement between methods doesn't show that they're right.", "quantities": [{"quantity": "the change that the defect makes in an atom's O 1s binding energy, in eV, with the defect in charge +1", "methods_and_checks": ["XPS binding energies by ΔSCF in VASP 6.6.1, with plane waves to 420 eV and PAW potentials, in the screened hybrid HSE06, the meta-GGA r²SCAN and the GGA PBEsol, each self-consistent. A binding energy is the total energy with one core electron taken from one atom, less the ground state's, with the atoms held. The valence electrons relax about the hole. The hole is spherical and has no spin, and the other core electrons are frozen, so there are no multiplets, spin–orbit splittings, satellites or widths. The structures were relaxed beforehand in our DFT code's HSE06. The runs have the one k-point (¼, ¼, ¼). The electron leaves the cell, and the hole's periodic images are removed by this study's own solution of Komsa and Pasquarello's model, with the layers' calculated optical permittivities. That leaves a lone hole at its nearest interface, with the thick layer on each side going on for ever, and with any layer of under 8.5 Å between them as it is. No layer has free carriers. The defect has the lowest form that a search found near its site, from starts that were built by rule or proposed by learned potentials. It's named as it was built, and its bonds show what it became. Only a few of the added and near atoms have a hole. Most near ones were picked for a bond to an added atom or for the largest change of their potential in our DFT code, so they aren't typical. Each charge has the spin that a search for lower electronic states found in our DFT code, and keeps it with the hole. Of the charges that stayed at the defect, those given are up to three that HSE06 has lowest as the Fermi level crosses the upper half of the gap of β-Ga₂O₃, with the one at its top, and the neutral one of a bare O vacancy. None under −4 was tried, and those over +4 only for some impurities and added protons. The defect's own images are removed by that model too, with static permittivities, and its cell is lined up with the clean stack at the far atoms. Each binding energy is calculated as a difference from the same line in a gas, and put on an absolute scale by the measured O 1s at 539.9 eV in H₂O (as given in Huang, J. Chem. Theory Comput., 20, 7990, 2024). A shift uses no measured value. The valence edge of β-Ga₂O₃ is its bulk's, at the layer's middle in the clean stack, in each functional's own bands, and a crystal's includes spin–orbit coupling. Its distance from this cell's last filled level is our DFT code's, with r²SCAN's for PBEsol. A measurement from the Fermi level is higher by that level's height over the edge. Against measurements, this study's HSE06 values (r²SCAN's at metals) were off on average by 0.32 eV (28.4%) in 55 shifts of atoms at interfaces or defects (with the right sign in 50 of the 51 of 0.3 eV or more), 0.33 eV (12.1%) in 16 shifts between layers (with the right sign in 16 of the 16 of 0.3 eV or more) and 0.42 eV (42% of a typical shift of 1 eV) in 38 lines counted from another element's or from a metal's Fermi level. Our marks are 25% with nine right signs in ten for each of the first two groups, and 0.5 eV for the third. By those, the first misses. Without GeO₂'s values, whose miss led us to change Ge's PAW file, the first group was 0.29 eV (26.6%) off, and the first misses. 49 more measured values have no calculated one. A measured peak's assignment to a bonding is itself often inferred, and some were measured on another shell, as Ga's and Ge's 3d. Of the shifts in the first two groups, O's 12 were 0.50 eV (32.1%) off. As a test of the frozen core, HSE06's shifts between gas molecules were set against all-electron ΔSCF in PySCF: O 1s was, on average over 15 shifts, 0.02 eV (1%) off. Each value is one atom's, in one small model, and atoms of one bonding differ by a few tenths of an eV in a glass. The core is frozen but for the hole."], "members": [{"member": "interstitial H, 4.5 Å into the amorphous Al₂O₃ from interface 1: O226, bonded to the added H, with bonds to two Al and one H", "note": "With the defect in charge +1, 4 bonds beyond the defect's own atoms have formed or broken, so the changes include a rearrangement of the stack.", "HSE06": 1.44, "r²SCAN": 1.42, "PBEsol": 1.31}, {"member": "interstitial H, 0.5 Å into the amorphous Al₂O₃ from interface 2: O199, 5.0 Å from the defect's centre, with bonds to two Al and two Ga", "HSE06": 0.25, "r²SCAN": 0.24, "PBEsol": 0.22}, {"member": "interstitial H, 0.5 Å into the amorphous Al₂O₃ from interface 2: O229, bonded to the added H, with bonds to three Al and one H", "HSE06": 2.94, "r²SCAN": 2.93, "PBEsol": 2.74}, {"member": "interstitial H, 0.1 Å into the amorphous Al₂O₃ from interface 2: O141, bonded to the added H, with bonds to three Ga and one H", "HSE06": 2.65, "r²SCAN": 2.62, "PBEsol": 2.4}, {"member": "interstitial H, 0.1 Å into the amorphous Al₂O₃ from interface 2: O199, 2.7 Å from the defect's centre, with bonds to two Al and two Ga", "HSE06": 0.69, "r²SCAN": 0.67, "PBEsol": 0.62}, {"member": "interstitial H, 4.0 Å into the β-Ga₂O₃ from interface 2: O102, bonded to the added H, with bonds to three Ga and one H", "HSE06": 2.64, "r²SCAN": 2.61, "PBEsol": 2.37}], "agreement": {"margin": 0.1, "all methods": {"on_each_member's_sign": {"agree": 6, "disagree": 0}, "on_each_pair's_order": {"agree": 14, "disagree": 0, "too_close_to_tell": 1}}, "r²SCAN against HSE06": {"on_each_member's_sign": {"agree": 6, "disagree": 0}, "on_each_pair's_order": {"agree": 14, "disagree": 0, "too_close_to_tell": 1}, "mean_difference": -0.02, "mean_absolute_difference_as_percent_of_the_mean_size": 1.1, "mean_absolute_difference_in_changes_between_members_as_percent_of_their_mean_size": 0.8}, "PBEsol against HSE06": {"on_each_member's_sign": {"agree": 6, "disagree": 0}, "on_each_pair's_order": {"agree": 14, "disagree": 0, "too_close_to_tell": 1}, "mean_difference": -0.158, "mean_absolute_difference_as_percent_of_the_mean_size": 9.0, "mean_absolute_difference_in_changes_between_members_as_percent_of_their_mean_size": 8.8}}}, {"quantity": "the change that the defect makes in an atom's O 1s binding energy, in eV, with the defect in charge −1", "methods_and_checks": ["XPS binding energies by ΔSCF in VASP 6.6.1, with plane waves to 420 eV and PAW potentials, in the screened hybrid HSE06, the meta-GGA r²SCAN and the GGA PBEsol, each self-consistent. A binding energy is the total energy with one core electron taken from one atom, less the ground state's, with the atoms held. The valence electrons relax about the hole. The hole is spherical and has no spin, and the other core electrons are frozen, so there are no multiplets, spin–orbit splittings, satellites or widths. The structures were relaxed beforehand in our DFT code's HSE06. The runs have the one k-point (¼, ¼, ¼). The electron leaves the cell, and the hole's periodic images are removed by this study's own solution of Komsa and Pasquarello's model, with the layers' calculated optical permittivities. That leaves a lone hole at its nearest interface, with the thick layer on each side going on for ever, and with any layer of under 8.5 Å between them as it is. No layer has free carriers. The defect has the lowest form that a search found near its site, from starts that were built by rule or proposed by learned potentials. It's named as it was built, and its bonds show what it became. Only a few of the added and near atoms have a hole. Most near ones were picked for a bond to an added atom or for the largest change of their potential in our DFT code, so they aren't typical. Each charge has the spin that a search for lower electronic states found in our DFT code, and keeps it with the hole. Of the charges that stayed at the defect, those given are up to three that HSE06 has lowest as the Fermi level crosses the upper half of the gap of β-Ga₂O₃, with the one at its top, and the neutral one of a bare O vacancy. None under −4 was tried, and those over +4 only for some impurities and added protons. The defect's own images are removed by that model too, with static permittivities, and its cell is lined up with the clean stack at the far atoms. Each binding energy is calculated as a difference from the same line in a gas, and put on an absolute scale by the measured O 1s at 539.9 eV in H₂O (as given in Huang, J. Chem. Theory Comput., 20, 7990, 2024). A shift uses no measured value. The valence edge of β-Ga₂O₃ is its bulk's, at the layer's middle in the clean stack, in each functional's own bands, and a crystal's includes spin–orbit coupling. Its distance from this cell's last filled level is our DFT code's, with r²SCAN's for PBEsol. A measurement from the Fermi level is higher by that level's height over the edge. Against measurements, this study's HSE06 values (r²SCAN's at metals) were off on average by 0.32 eV (28.4%) in 55 shifts of atoms at interfaces or defects (with the right sign in 50 of the 51 of 0.3 eV or more), 0.33 eV (12.1%) in 16 shifts between layers (with the right sign in 16 of the 16 of 0.3 eV or more) and 0.42 eV (42% of a typical shift of 1 eV) in 38 lines counted from another element's or from a metal's Fermi level. Our marks are 25% with nine right signs in ten for each of the first two groups, and 0.5 eV for the third. By those, the first misses. Without GeO₂'s values, whose miss led us to change Ge's PAW file, the first group was 0.29 eV (26.6%) off, and the first misses. 49 more measured values have no calculated one. A measured peak's assignment to a bonding is itself often inferred, and some were measured on another shell, as Ga's and Ge's 3d. Of the shifts in the first two groups, O's 12 were 0.50 eV (32.1%) off. As a test of the frozen core, HSE06's shifts between gas molecules were set against all-electron ΔSCF in PySCF: O 1s was, on average over 15 shifts, 0.02 eV (1%) off. Each value is one atom's, in one small model, and atoms of one bonding differ by a few tenths of an eV in a glass. The core is frozen but for the hole."], "members": [{"member": "interstitial H, 1.1 Å into the amorphous Al₂O₃ from interface 2: O141, 2.7 Å from the defect's centre, with bonds to three Ga", "HSE06": -0.66, "r²SCAN": -0.64, "PBEsol": -0.61}, {"member": "interstitial H, 1.1 Å into the amorphous Al₂O₃ from interface 2: O199, 2.5 Å from the defect's centre, with bonds to two Al and one Ga", "HSE06": -0.95, "r²SCAN": -0.93, "PBEsol": -0.89}, {"member": "interstitial H, 1.1 Å into the amorphous Al₂O₃ from interface 2: O229, 3.6 Å from the defect's centre, with bonds to three Al", "HSE06": -0.24, "r²SCAN": -0.23, "PBEsol": -0.21}], "agreement": {"margin": 0.1, "all methods": {"on_each_member's_sign": {"agree": 3, "disagree": 0}, "on_each_pair's_order": {"agree": 3, "disagree": 0}}, "r²SCAN against HSE06": {"on_each_member's_sign": {"agree": 3, "disagree": 0}, "on_each_pair's_order": {"agree": 3, "disagree": 0}, "mean_difference": 0.0167, "mean_absolute_difference_as_percent_of_the_mean_size": 2.7, "mean_absolute_difference_in_changes_between_members_as_percent_of_their_mean_size": 1.4}, "PBEsol against HSE06": {"on_each_member's_sign": {"agree": 3, "disagree": 0}, "on_each_pair's_order": {"agree": 3, "disagree": 0}, "mean_difference": 0.0467, "mean_absolute_difference_as_percent_of_the_mean_size": 7.6, "mean_absolute_difference_in_changes_between_members_as_percent_of_their_mean_size": 4.2}}}, {"quantity": "the change that the defect makes in an atom's Ga 2p binding energy, in eV, with the defect in charge +1", "methods_and_checks": ["XPS binding energies by ΔSCF in VASP 6.6.1, with plane waves to 420 eV and PAW potentials, in the screened hybrid HSE06, the meta-GGA r²SCAN and the GGA PBEsol, each self-consistent. A binding energy is the total energy with one core electron taken from one atom, less the ground state's, with the atoms held. The valence electrons relax about the hole. The hole is spherical and has no spin, and the other core electrons are frozen, so there are no multiplets, spin–orbit splittings, satellites or widths. The structures were relaxed beforehand in our DFT code's HSE06. The runs have the one k-point (¼, ¼, ¼). The electron leaves the cell, and the hole's periodic images are removed by this study's own solution of Komsa and Pasquarello's model, with the layers' calculated optical permittivities. That leaves a lone hole at its nearest interface, with the thick layer on each side going on for ever, and with any layer of under 8.5 Å between them as it is. No layer has free carriers. The defect has the lowest form that a search found near its site, from starts that were built by rule or proposed by learned potentials. It's named as it was built, and its bonds show what it became. Only a few of the added and near atoms have a hole. Most near ones were picked for a bond to an added atom or for the largest change of their potential in our DFT code, so they aren't typical. Each charge has the spin that a search for lower electronic states found in our DFT code, and keeps it with the hole. Of the charges that stayed at the defect, those given are up to three that HSE06 has lowest as the Fermi level crosses the upper half of the gap of β-Ga₂O₃, with the one at its top, and the neutral one of a bare O vacancy. None under −4 was tried, and those over +4 only for some impurities and added protons. The defect's own images are removed by that model too, with static permittivities, and its cell is lined up with the clean stack at the far atoms. Each binding energy is calculated as a difference from the same line in a gas. A shift uses no measured value. The valence edge of β-Ga₂O₃ is its bulk's, at the layer's middle in the clean stack, in each functional's own bands, and a crystal's includes spin–orbit coupling. Its distance from this cell's last filled level is our DFT code's, with r²SCAN's for PBEsol. A measurement from the Fermi level is higher by that level's height over the edge. Against measurements, this study's HSE06 values (r²SCAN's at metals) were off on average by 0.32 eV (28.4%) in 55 shifts of atoms at interfaces or defects (with the right sign in 50 of the 51 of 0.3 eV or more), 0.33 eV (12.1%) in 16 shifts between layers (with the right sign in 16 of the 16 of 0.3 eV or more) and 0.42 eV (42% of a typical shift of 1 eV) in 38 lines counted from another element's or from a metal's Fermi level. Our marks are 25% with nine right signs in ten for each of the first two groups, and 0.5 eV for the third. By those, the first misses. Without GeO₂'s values, whose miss led us to change Ge's PAW file, the first group was 0.29 eV (26.6%) off, and the first misses. 49 more measured values have no calculated one. A measured peak's assignment to a bonding is itself often inferred, and some were measured on another shell, as Ga's and Ge's 3d. Of the shifts in the first two groups, Ga's 6 were 0.39 eV (55%) off, too small. As a test of the frozen core, HSE06's shifts between gas molecules were set against all-electron ΔSCF in PySCF: Ga 2p was, on average over 2 shifts, 0.08 eV (5%) too large. Each value is one atom's, in one small model, and atoms of one bonding differ by a few tenths of an eV in a glass. The core is frozen but for the hole."], "members": [{"member": "interstitial H, 0.5 Å into the amorphous Al₂O₃ from interface 2: Ga4, 3.6 Å from the defect's centre, with bonds to five O", "HSE06": 0.33, "r²SCAN": 0.32, "PBEsol": 0.3}, {"member": "interstitial H, 0.1 Å into the amorphous Al₂O₃ from interface 2: Ga4, 2.5 Å from the defect's centre, with bonds to five O", "HSE06": 0.8, "r²SCAN": 0.78, "PBEsol": 0.72}, {"member": "interstitial H, 4.0 Å into the β-Ga₂O₃ from interface 2: Ga19, 2.4 Å from the defect's centre, with bonds to four O", "HSE06": 0.74, "r²SCAN": 0.73, "PBEsol": 0.66}], "agreement": {"margin": 0.1, "all methods": {"on_each_member's_sign": {"agree": 3, "disagree": 0}, "on_each_pair's_order": {"agree": 2, "disagree": 0, "too_close_to_tell": 1}}, "r²SCAN against HSE06": {"on_each_member's_sign": {"agree": 3, "disagree": 0}, "on_each_pair's_order": {"agree": 2, "disagree": 0, "too_close_to_tell": 1}, "mean_difference": -0.0133, "mean_absolute_difference_as_percent_of_the_mean_size": 2.1, "mean_absolute_difference_in_changes_between_members_as_percent_of_their_mean_size": 2.1}, "PBEsol against HSE06": {"on_each_member's_sign": {"agree": 3, "disagree": 0}, "on_each_pair's_order": {"agree": 2, "disagree": 0, "too_close_to_tell": 1}, "mean_difference": -0.0633, "mean_absolute_difference_as_percent_of_the_mean_size": 10.2, "mean_absolute_difference_in_changes_between_members_as_percent_of_their_mean_size": 10.6}}}]}